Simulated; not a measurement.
{"formula": "La3Mg2Ga4", "space_group": "C2/m", "property": "Bader charges", "method": {"name": "r²SCAN, with Bader's analysis of the density", "program": "our DFT code", "known_error": "In our tests on over 100 crystals, our DFT code's and VASP's mean charges of an element differed by 0.01 e in the median, and by about 0.3 e at most, in perchlorates, where our DFT code's match a calculation with all the electrons."}, "notes": ["Sites are numbered by element in the order of the structure's list, and are given only where an element's atoms differ by 0.05 e or more.", "A Bader charge is not an oxidation state: in a salt it's usually smaller, and in an alloy it also counts how the atoms share the space.", "Our own script averages the atoms' charges, and gives any maximum of the density on a bond between two like atoms of a non-metal or metalloid to those atoms.", "Electrons between the atoms, as in an electride, count as an atom's unless the density has a maximum there."], "values": {"mean_charges_e": {"La": 1.32, "Mg": 1.34, "Ga": -1.66}, "charges_of_unlike_sites_e": {"La1": 1.44, "La2": 1.26, "Ga1": -1.95, "Ga2": -1.37}, "mean_basin_volumes_Å3": {"La": 25.8, "Mg": 8.6, "Ga": 33.2}}, "structure": {"cell": {"a": 11.58, "b": 4.566, "c": 9.003, "beta": 107.16}, "sites": [["La", "2a", 0, 0, 0], ["La", "4i", 0.3677, 0, 0.3055], ["Mg", "4i", 0.3277, 0, 0.6575], ["Ga", "4i", 0.0747, 0, 0.4152], ["Ga", "4i", 0.2831, 0, 0.9445]], "relaxed_in": "r²SCAN", "starting_structure": "a calculated one from the Alexandria database"}, "ground_state": {"method": "r²SCAN", "program": "our DFT code", "energy_above_hull_meV_per_atom": 72, "magnetic_order": "none"}, "run_times": {"this_property": ["Our DFT code, r²SCAN single point with Bader charges (9 atoms, 480 k-points): 19 s on 16 vCPUs (AMD EPYC)."]}}